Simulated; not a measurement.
{"formula": "Ni3Ge4", "space_group": "C2/m", "property": "plasma frequency and Fermi velocity", "method": {"name": "r²SCAN", "program": "The DFT code and BoltzTraP2 26.3.1", "known_error": "In our tests on 28 metals, its plasma frequencies missed the measured ones by 13% in the median and were mostly too high, most of all in the magnets Fe and FeSn, at 1.7 and 2.6 times the measured."}, "notes": ["BoltzTraP2 interpolated the bands from 1569 irreducible k-points. The sums over the Fermi surface are at 300 K, without spin–orbit coupling. The plasma frequency is Drude's, unscreened. All electrons are taken to have one mean free path λ, which isn't calculated. Correlations that make electrons heavier are left out."], "structure": {"cell": {"a": 11.206, "b": 3.734, "c": 4.819, "beta": 102.93}, "sites": [["Ni", "2a", 0, 0, 0], ["Ni", "4i", 0.2106, 0, 0.3332], ["Ge", "4i", 0.1776, 0, 0.8207], ["Ge", "4i", 0.4341, 0, 0.6801]], "relaxed_in": "r²SCAN", "starting_structure": "a calculated one from the Alexandria database"}, "values": {"plasma_frequency_eV": 4.6, "rms_fermi_velocity_1e5_m_per_s": 5.21, "resistivity_times_mean_free_path_1e-16_ohm_m2": 13.4, "lowest_plasma_frequency_eV": 3.33, "highest_plasma_frequency_eV": 5.52, "resistivity_times_mean_free_path_along_best_axis_1e-16_ohm_m2": 9.72, "resistivity_times_mean_free_path_along_worst_axis_1e-16_ohm_m2": 23.2}, "ground_state": {"method": "r²SCAN", "program": "dft", "energy_above_hull_meV_per_atom": 37, "magnetic_order": "none"}, "notes_on_the_results": {"notes": ["The plasma frequency is 5.52 eV along b, 4.68 at 17° from c and 3.33 at 17° from the normal to the bc plane, with a root mean square of 4.60.", "The resistivity times λ is 9.72 × 10⁻¹⁶ Ω m² along b, 12.8 at 17° from c and 23.2 at 17° from the normal to the bc plane, with a harmonic mean of 13.4."]}, "run_times": {"this_property": ["r²SCAN single point with band energies, 5 runs (7 atoms, 450 k-points): from 7 s (bands at 222 k-points) to 20 s (bands at 1,569 k-points) on 16 vCPUs (AMD EPYC), summing to 56 s.", "BoltzTraP2, band interpolation and Boltzmann transport, 3 runs (7 atoms, 5 bands): from 7 s (222 irreducible k-points) to 12 s (1,569 irreducible k-points) on 4 vCPUs (Intel Xeon), summing to 26 s.", "Together these used 17 vCPU-minutes."]}}